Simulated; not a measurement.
{"formula": "CaAu2F8", "space_group": "I422", "property": "Bader charges", "method": {"name": "r²SCAN, with Bader's analysis of the density", "program": "our DFT code", "known_error": "In our tests on over 100 crystals, our DFT code's and VASP's mean charges of an element differed by 0.01 e in the median, and by about 0.3 e at most, in perchlorates, where our DFT code's match a calculation with all the electrons."}, "notes": ["A Bader charge is not an oxidation state: in a salt it's usually smaller, and in an alloy it also counts how the atoms share the space.", "Our own script averages the atoms' charges, and gives any maximum of the density on a bond between two like atoms of a non-metal or metalloid to those atoms.", "The values leave out spin–orbit coupling.", "The remaining notes are on the crystal's structure and ground state.", "In our tests on compounds of Rh, Ir, Pd, Pt or Au with oxygen or a halogen, the gap in r²SCAN was typically 30 to 50% narrower than HSE06's, which may itself be too wide."], "caution": "The crystal's structure or ground state is in some doubt; see the notes after the results.", "values": {"mean_charges_e": {"Ca": 1.73, "Au": 1.57, "F": -0.61}, "mean_basin_volumes_Å3": {"Ca": 11.6, "Au": 16.8, "F": 14.4}}, "structure": {"cell": {"a": 5.62, "c": 10.505}, "sites": [["Ca", "2a", 0, 0, 0], ["Au", "4d", 0, 0.5, 0.25], ["F", "16k", 0.1642, 0.3173, 0.8793]], "relaxed_in": "r²SCAN", "starting_structure": "a calculated one, made by putting other elements into a structure from the Materials Project or the Crystallography Open Database and relaxing it with the learned potential PET-OMat"}, "ground_state": {"method": "r²SCAN", "program": "our DFT code", "energy_above_hull_meV_per_atom": 15, "magnetic_order": "none"}, "notes_on_the_results": {"notes": ["The basins leave out 3% of the cell, where the density is under 0.001 electrons per bohr³.", "The remaining notes are on the crystal's structure and ground state.", "The crystal lies 15 meV per atom above another structure of this formula, one built by analogy with a form of CdAu₂F₈, in space group P4/mcc."]}, "run_times": {"this_property": ["Our DFT code, r²SCAN single point with Bader charges (11 atoms, 245 k-points): 13 s on 4 vCPUs (AMD EPYC)."]}}